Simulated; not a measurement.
{"formula": "Tl3Ac2PuS6", "space_group": "C2/m", "property": "Bader charges", "method": {"name": "r²SCAN+rVV10, with Bader's analysis of the density", "program": "our DFT code", "known_error": "In our tests on over 100 crystals, our DFT code's and VASP's mean charges of an element differed by 0.01 e in the median, and by about 0.3 e at most, in perchlorates, where our DFT code's match a calculation with all the electrons."}, "notes": ["A Bader charge is not an oxidation state: in a salt it's usually smaller, and in an alloy it also counts how the atoms share the space.", "Our own script averages the atoms' charges, and gives any maximum of the density on a bond between two like atoms of a non-metal or metalloid to those atoms.", "The values leave out spin–orbit coupling.", "The remaining notes are on the crystal's structure and ground state.", "A partly filled 5f shell has several states in r²SCAN, and a calculation can end in one that is up to 0.1 eV per atom above the lowest, with another gap and another ranking of the magnetic orders.", "r²SCAN puts the filled 5f levels of plutonium too high and the empty ones too low, so the real gap may be much wider than r²SCAN's.", "With spin–orbit coupling a gap in r²SCAN+rVV10 is usually too narrow, so it needn't be nearer the real one than the gap without.", "r²SCAN+rVV10 can choose the wrong magnetic order, or give one to a crystal that really has none."], "caution": "The crystal's structure or ground state is in some doubt; see the notes after the results.", "values": {"mean_charges_e": {"Tl": 0.59, "Ac": 2.05, "Pu": 1.82, "S": -1.28}, "mean_basin_volumes_Å3": {"Tl": 31.8, "Ac": 24.8, "Pu": 20.9, "S": 31.3}}, "structure": {"cell": {"a": 7.486, "b": 12.911, "c": 7.736, "beta": 108.7}, "sites": [["Tl", "2a", 0, 0, 0], ["Tl", "4g", 0, 0.3335, 0], ["Ac", "4h", 0, 0.1666, 0.5], ["Pu", "2d", 0, 0.5, 0.5], ["S", "4i", 0.2536, 0, 0.7139], ["S", "8j", 0.2282, 0.3416, 0.7087]], "relaxed_in": "r²SCAN+rVV10", "starting_structure": "a calculated one from the Alexandria database"}, "ground_state": {"method": "r²SCAN+rVV10", "program": "our DFT code", "energy_above_hull_meV_per_atom": 38, "magnetic_order": "antiferromagnetic", "kind_of_order_is_decided_in_this_method": false}, "notes_on_the_results": {"notes": ["The remaining notes are on the crystal's structure and ground state.", "The ground state's moments on plutonium are the spins alone, without the orbital moments that spin–orbit coupling brings. The real moments on plutonium, and their order, may be quite different, or they may vanish.", "The magnetic order is undecided, since the lowest states are too close to rank with confidence.", "The ground state's band edges weren't searched for again with spin–orbit coupling, so its gap with that may be too wide."]}, "run_times": {"this_property": ["Our DFT code, r²SCAN+rVV10 single point with Bader charges (24 atoms, 96 k-points, spin-polarised): 3.8 min on 16 vCPUs (Intel Xeon)."]}}